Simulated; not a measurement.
{"formula": "Pb2HgO2IBr", "space_group": "Cm", "property": "spin–orbit splittings at the band edges", "method": {"name": "r²SCAN with spin–orbit coupling", "program": "dft", "known_error": "In our tests on 11 semiconductors with no atom heavier than tellurium, r²SCAN's split-off energies were typically 5% under the measured ones (in Carrier and Wei, arXiv:cond-mat/0403409), while its gaps are usually too narrow, and its spin splittings have had only one test against measurement (Sakano et al., arXiv:1205.3005)."}, "notes": ["The bands, and so the gap, were made self-consistent with spin–orbit coupling, with no atom moved.", "Coordinates of k are in the reciprocal axes of the conventional cell.", "The remaining notes are on the crystal's structure and ground state.", "The gap in r²SCAN+rVV10 is typically 20 to 30% too narrow, by our tests.", "With spin–orbit coupling a gap in r²SCAN+rVV10 is usually too narrow, so it needn't be nearer the real one than the gap without."], "structure": {"cell": {"a": 11.994, "b": 4.037, "c": 8.464, "beta": 123.58}, "sites": [["Pb", "2a", 0, 0, 0], ["Pb", "2a", 0.3702, 0, 0.5529], ["Hg", "2a", 0.1838, 0, 0.7707], ["O", "2a", 0.3759, 0, 0.8332], ["O", "2a", 0.9949, 0, 0.7178], ["I", "2a", 0.7685, 0, 0.1297], ["Br", "2a", 0.6233, 0, 0.4469]], "relaxed_in": "r²SCAN+rVV10", "starting_structure": "a calculated one from the Open Quantum Materials Database"}, "values": {"r²SCAN_gap_without_the_coupling_eV": 2.26, "r²SCAN_gap_with_the_coupling_eV": 1.94, "valence_top_at": "near k = (1, 0.07, 0)", "conduction_bottom_at": "near k = (0.02, 0.32, −0.01)", "valence_spin_splitting_meV": 140, "valence_spin_splitting_coefficient_α_eV_Å": 0.84, "conduction_spin_splitting_meV": 27}, "ground_state": {"method": "r²SCAN+rVV10", "program": "dft", "energy_above_hull_meV_per_atom": 4, "magnetic_order": "none"}, "notes_on_the_results": {"notes": ["Without the coupling, the valence edge at the zone-boundary point k = (1, 0, 0) has three levels within 586 meV. With it, the second pair of levels there lies 260 meV lower than the first, and the third 839 meV lower. The closest fit to one threefold level has a split-off energy of 567 meV. That doesn't count as a value, since levels so far apart may be unrelated, and fit by chance.", "Without the coupling, the conduction edge isn't a threefold level that lies clear of the other bands, so it gets no split-off energy.", "Spins at the valence edge: the band's two branches lie 140 meV apart. The edge lies 0.104 Å⁻¹ from the zone-boundary point k = (1, 0, 0), where time reversal makes them meet, and 42 meV higher than the band there. Near that point they part by 2αk, with a linear coefficient α of 0.84 eV Å along [0 1 0] and next to nothing across it. The spins keep mostly to one axis, roughly along [1 0 1]. Their component along it makes up 100% of their squared length, with each direction of k weighted by its splitting squared. Rashba's pattern makes up 49% of the spins' squared length, with the same weights.", "Spins at the conduction edge: the band's two branches lie 27 meV apart, with their spins roughly along [0 0 1]. The edge is a valley away from the k-points at which time reversal makes them meet, so it has no linear coefficient. Of such points the band comes nearest to the edge at the zone-boundary point k = (1, 0, −0.5), 252 meV higher, near which its branches part by 2αk, with α of 0.66 eV Å roughly along [1 0 0] and next to nothing across it."]}, "run_times": {"this_property": ["r²SCAN single point, 2 runs (7 atoms): 13 s (60 k-points) and 22 s (240 k-points) on 4 vCPUs (Intel Xeon).", "r²SCAN single point with band energies, 3 runs (7 atoms, 60 k-points): from 16 s (bands at 15 k-points) to 29 s (bands at 107 k-points) on 4 vCPUs (Intel Xeon), summing to 69 s.", "r²SCAN+SOC single point with band energies (7 atoms, 60 k-points, with a search for the band edges over many further k-points): 26 s on 16 vCPUs (Intel Xeon).", "Together these used 14 vCPU-minutes."]}}